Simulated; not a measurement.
{"property": "formation energy and charge levels of a defect in a 2D semiconductor or insulator", "host": "monolayer HfSe₂ (1T)", "formula": "HfSe2", "defect": "Cu on a site of Se", "symbol": "Cu_Se", "series": ["Atoms on a site of Se, in monolayer HfSe₂, with what is put in changing", "Monolayers with Cu on the site of an anion, with the host changing"], "method": "Plane-wave PAW DFT in our DFT code, on a free-standing monolayer that repeats only in its plane, with no symmetry and no vibrations. r²SCAN+rVV10 made 52 rough relaxations in a cell of 36 sites at one k-point, from different sites, remade bonds, random moves and net spins, and from the lowest neutral shapes among 120 relaxations in a learned potential. The search had no starts from the learned potential PET-MAD. In 3,051 other cases its starts gave a neutral form over 0.1 eV (4% of a typical gap) below the other first starts' in 1.0%, and such a form of another defect in 2.4%. That test covered only neutral states. r²SCAN+rVV10 relaxed the lowest few at each charge in the main cell of 108 sites at Γ, and HSE06, which has no dispersion here, relaxed the lowest few of those, and each charge's shape at the next. r²SCAN+rVV10 also tried HSE06's lowest. rev-vdW-DF2 relaxed only r²SCAN+rVV10's lowest, or failing that HSE06's. Each of these three functionals has its own lattice, which is held. Forces were brought under 0.025 eV/Å. The charges from −2 to +2 were tried. The screened hybrid is a single point on HSE06's structure. It is r²SCAN with a share of exact exchange that follows the sheet's calculated screening, from 8% at short range to 100% at long range. Spin–orbit coupling is only in the values that name it, which are single points with any moment along the normal. Each listed charge's lowest state in the main cell was tested by our DFT code's search for lower electronic states. A charged cell is corrected to a lone defect by our own form of the dielectric-slab correction (after Komsa and others, Phys. Rev. X 4, 031044), with r²SCAN+rVV10's static polarisabilities and the far atoms' potentials.", "lab_check_and_known_error": "This kind missed its lab check for levels, sites and ionisation energies, and passed it for the type of doping. The levels were measured by tunnelling in Mo and W dichalcogenides on substrates, while these sheets are free, and are themselves uncertain by 0.1 to 0.35 eV. With spin–orbit shifts added, HSE06's one-electron levels missed 21 measured depths by 0.30 eV on average (14% of the gap, against a mark of 10%), mostly by being shallower, and ordered 87% of clearly different pairs rightly. Its charge transition levels missed 12 by 0.29 eV (15%), the screened hybrid's by 0.27 (14%), and both ordered only 55% rightly. HSE06 had the measured type of doping in 24 of 26 cases, and the site, shape or spin in 10 of 14, some of them measured on thicker crystals, and two hosts' ionisation energies missed by 3% on average. Before doubtful measurements were set aside those were 25 of 29, 10 of 15 and, for three hosts, 6%. No formation energy was checked against a measurement. In r²SCAN+rVV10, and mostly in Mo and W dichalcogenides, a cell about twice as large moved formation energies and levels by 0.02 eV on average (under 1% of the mean energy or gap), though a shallow carrier's can move by 0.2. In that functional VASP repeated 49 formation energies to 0.02 eV on average (0.7% of their mean size), and 99 levels to under 0.01 eV (0.3% of the gap). In 59 cases from across this kind, a search with three times the starts found an HSE06 state that was over 0.1 eV lower (4% of a typical gap) at 10 of 195 charges, by up to 0.85 eV, though at none in a Mo or W dichalcogenide.", "definitions": "A defect counts as named while its guests stay near their sites and no other atom leaves its own by most of a bond. Other defects of the same atoms, such as swaps, weren't searched in full. Charge transition levels are thermodynamic, between the lowest shapes and spins found at each charge, and include the weakly screened energy of charging a sheet in vacuum. Of the band gaps, only the screened hybrid's and G₀W₀'s have that energy too, so a level just beyond another method's edge (a negative depth) can be inside a free sheet's gap. The screened hybrid's depths can be a few tenths of an eV too large, as its gap is mostly wider than G₀W₀'s and lacks spin–orbit coupling. A substrate or a dielectric would narrow the gap, and make donors and acceptors shallower. A carrier spreads over the cell if its mean weight on the outer half of the atoms is over 60% of that on all. A charge that is only such a carrier isn't counted, and a method that doesn't hold a charge has no value for its levels. A defect that is positive at mid-gap acts as a donor, and one that is negative as an acceptor, while a neutral one may still be a deep trap. There two charges are given where a level lies within 0.1 eV, and a neutral defect's spread carrier counts as given up. The screening length is 2π times the in-plane polarisability. One-electron levels are Kohn–Sham eigenvalues above that method's valence band, aligned by the far atoms with no charge correction. They're among the ten bands on either side of the last filled one, less those that spread over the cell. Without spin or spin–orbit coupling each holds two electrons. HSE06's solid reservoirs have r²SCAN+rVV10's cells, which are scaled to its own minimum unless they hold layers, chains or molecules. In a limit that is rich in one of the host's elements, the monolayer sets the other's, and no further compound is considered. A method in which the monolayer is unstable against its elements has no such limits. Heights count from the bent sheet, and nearest atoms are in Å from the defect's middle, with z along the normal. Moments are Hirshfeld's. A small v is a vacancy.", "notes": ["Cu_Se(+1) has its Cu 0.12 Å from the site in r²SCAN+rVV10, from which rev-vdW-DF2 starts, against HSE06's 0.02.", "Cu_Se(0) has its Cu 0.13 Å from the site in r²SCAN+rVV10, from which rev-vdW-DF2 starts, against HSE06's 0.03.", "At the charge +2, r²SCAN+rVV10 didn't hold a further hole at the defect, though a run held it with the same atoms as another defect.", "At the charge -1, r²SCAN+rVV10 didn't hold a further electron at the defect.", "At the charge -2, r²SCAN+rVV10 didn't hold a further electron at the defect."], "host_values": {"lattice_constants_Å": {"HSE06": [3.771], "r²SCAN+rVV10": [3.755], "rev-vdW-DF2": [3.75]}, "bonds_in_HSE06_Å": {"Hf–Se": [2.68]}, "band_gap_eV": {"HSE06": 1.36, "screened hybrid": 2.06, "r²SCAN+rVV10": 0.95, "rev-vdW-DF2": 0.57, "r²SCAN+rVV10 with spin–orbit coupling": 0.78, "G₀W₀ from r²SCAN, on HSE06's structure": 2.03}, "valence_band_from_the_vacuum_eV": {"HSE06": -6.14, "screened hybrid": -6.49, "r²SCAN+rVV10": -5.9, "rev-vdW-DF2": -5.69, "r²SCAN+rVV10 with spin–orbit coupling": -5.71}, "static_screening_length_in_r²SCAN+rVV10_Å": 133.8, "formation_energy_eV_per_formula_unit": {"HSE06": -4.65, "r²SCAN+rVV10": -4.4, "rev-vdW-DF2": -3.82}}, "formation_energy_when_neutral_eV": {"caution": "Some of these results are doubtful; see the notes after them.", "from fcc Cu and solid Se (P3_121)": {"HSE06": 3.74, "r²SCAN+rVV10": 3.94, "rev-vdW-DF2": 3.12}, "on the two limits": "They are lower bounds, since a guest's own compounds with the host's elements may form first, which can raise them by several eV.", "Hf-rich, with Cu from fcc Cu": {"HSE06": 1.42, "r²SCAN+rVV10": 1.74, "rev-vdW-DF2": 1.21}, "Se-rich, with Cu from fcc Cu": {"HSE06": 3.74, "r²SCAN+rVV10": 3.94, "rev-vdW-DF2": 3.12}, "notes_on_the_results": {"caution": ["A carrier spreads over the cell, so this value depends on the cell's size. In r²SCAN+rVV10 it moves by +0.23 eV from Γ to the zone's boundary."]}}, "charge_with_the_Fermi_level_at_mid_gap": {"HSE06": "+1", "screened hybrid": "+1", "r²SCAN+rVV10": "+1", "rev-vdW-DF2": "+1"}, "charges_stable_within_the_gap": {"HSE06": [1, 0], "screened hybrid": [1, 0]}, "charge_transition_levels": [{"transition": "(+1/0)", "caution": "Some of these results are doubtful; see the notes after them.", "from_the_vacuum_eV": {"HSE06": -4.99, "screened hybrid": -4.99, "r²SCAN+rVV10": -5.12, "rev-vdW-DF2": -5.29, "r²SCAN+rVV10 with spin–orbit coupling": -5.11}, "above_the_valence_band_eV": {"HSE06": 1.15, "screened hybrid": 1.51, "r²SCAN+rVV10": 0.78, "rev-vdW-DF2": 0.4, "r²SCAN+rVV10 with spin–orbit coupling": 0.61}, "below_the_conduction_band_eV": {"HSE06": 0.21, "screened hybrid": 0.55, "r²SCAN+rVV10": 0.18, "rev-vdW-DF2": 0.17, "r²SCAN+rVV10 with spin–orbit coupling": 0.17}, "notes_on_the_results": {"caution": ["A carrier spreads over the cell, so this is a shallow, band-like level whose depth is mostly set by the cell's size, above all in the screened hybrid. In r²SCAN+rVV10 it moves by +0.06 eV from Γ to the zone's boundary."]}}], "agreement_of_the_methods": "HSE06, r²SCAN+rVV10 and rev-vdW-DF2 agree on the sign of the formation energy from the elements, and span 0.82 eV, or 21% of the largest. HSE06, screened hybrid, r²SCAN+rVV10 and rev-vdW-DF2 agree on its charge at mid-gap. From the vacuum, the 4 functionals' (+1/0) levels span 0.30 eV, or 22% of HSE06's gap.", "states": [{"charge": 1, "method": "HSE06", "net_spin_μB": 0, "structure": "One Cu lies on a site of Se, with 3 Hf at 2.83 Å. The sheet bends by 0.2 Å across the cell.", "Bader_charges_e": ["Cu -0.39"], "one_electron_levels_in_the_gap_eV": {"HSE06": [], "r²SCAN+rVV10 with spin–orbit coupling": []}, "charge_correction_eV": 0.45, "nearest_atoms": ["Cu 0.00 0.00 1.34", "Hf -0.01 -2.26 -0.37", "Hf 1.96 1.14 -0.36", "Hf -1.97 1.14 -0.36", "Se 1.80 -3.15 1.37", "Se 3.63 0.02 1.37", "Se -1.81 -3.15 1.37", "Se -1.84 3.16 1.38", "Se -3.65 0.02 1.38", "Se 1.83 3.15 1.38", "Se 1.90 -1.09 -1.80", "Se -1.91 -1.09 -1.80", "Se -0.01 2.21 -1.79"]}, {"charge": 0, "method": "HSE06", "net_spin_μB": 1, "structure": "One Cu lies on a site of Se, with 3 Hf at 2.83 Å. The sheet bends by 0.2 Å across the cell.", "Bader_charges_e": ["Cu -0.40"], "electrons_spread_over_the_cell": 1, "one_electron_levels_in_the_gap_eV": {"HSE06": [], "r²SCAN+rVV10 with spin–orbit coupling": []}, "nearest_atoms": ["Cu 0.00 0.00 1.34", "Hf 0.00 -2.26 -0.35", "Hf 1.96 1.15 -0.34", "Hf -1.97 1.15 -0.34", "Se 1.81 -3.15 1.39", "Se -1.81 -3.15 1.39", "Se 3.64 0.03 1.39", "Se -3.65 0.02 1.39", "Se -1.84 3.16 1.39", "Se 1.83 3.16 1.39", "Se 1.91 -1.09 -1.78", "Se -1.92 -1.09 -1.78", "Se 0.00 2.22 -1.78"]}], "run_times": ["r²SCAN+rVV10 single point in our DFT code (36 atoms): 17 s on 4 vCPUs (AMD EPYC).", "r²SCAN+rVV10 rough relaxations of the search, up to eight in turn, in our DFT code, 12 runs (36 atoms): 95 to 1,394 s each on 4 vCPUs (AMD EPYC 9755).", "relaxations with a learned potential, and not DFT (36 atoms): 2 s on one shared H100.", "r²SCAN+rVV10 single point in our DFT code, 4 runs (108 atoms): 53 to 393 s each on 16 vCPUs (AMD EPYC, AMD EPYC 9755).", "r²SCAN+rVV10 relaxation in our DFT code, 5 runs (108 atoms): 237 to 705 s each on 16 vCPUs (AMD EPYC 9755).", "HSE06 single point in our DFT code (108 atoms): 14 s on one H200.", "HSE06 relaxation in our DFT code, 2 runs (108 atoms): 23 to 24 s each on one H100.", "HSE06 search for a lower electronic state in our DFT code, 2 runs (108 atoms): 63 to 71 s each on one H100.", "r²SCAN+rVV10 search for a lower electronic state in our DFT code, 2 runs (108 atoms): 790 to 824 s each on 16 vCPUs (AMD EPYC 9755).", "screened hybrid single point in our DFT code (108 atoms): 35 s on one H200.", "screened hybrid single point with a search for a lower electronic state in our DFT code, 2 runs (108 atoms): 67 to 219 s each on one H100.", "rev-vdW-DF2 single point in our DFT code (108 atoms): 38 s on 16 vCPUs (AMD EPYC).", "rev-vdW-DF2 relaxation with a search for a lower electronic state in our DFT code, 2 runs (108 atoms): 239 to 443 s each on 16 vCPUs (AMD EPYC 9755).", "r²SCAN+rVV10 spin–orbit single point in our DFT code (108 atoms): 21 s on one H100.", "r²SCAN+rVV10 spin–orbit single point with a search for a lower electronic state in our DFT code, 2 runs (108 atoms): 43 to 55 s each on one H100."]}